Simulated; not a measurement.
{"material": "amorphous Hf₆₈Nb₁₇Si₁₅ oxide", "nominal_atomic_percent": {"Hf": 22.04, "Nb": 5.51, "O": 67.59, "Si": 4.86}, "how_its_cells_were_made": "The learned potential PET-MAD-S 1.6 cooled 6 melts of about 101 atoms (starting temperature 4100 to 4400 K) at 91 to 96 K/ps, with its pressure corrected to DFT's, to 45% of their starting temperature, and then to 300 K in a few ps. VASP, in r²SCAN+rVV10 without spin, then relaxed each glass's atoms and volume at 0 K. Springs kept the hot anions from pairing. So fast a quench leaves more disorder than a real glass has, and the composition may really crystallise or unmix.", "cell": "Number 6 of 6. One cell's values scatter about the glass's.", "atoms_in_the_cell": {"Hf": 22, "Nb": 6, "O": 69, "Si": 5}, "structure": {"method": "A learned potential's quench, last relaxed in r²SCAN+rVV10 by our DFT code.", "cubic_cell_side_angstrom": 10.915, "positions_angstrom": {"Hf": [[3.03, 4.98, 3.99], [2.75, 9.3, 10.11], [7.39, 6.92, 0.44], [0.9, 0.5, 1.77], [6.39, 2.3, 7.75], [6.41, 8.25, 5.6], [5.18, 10.42, 8.71], [8.12, 3.89, 1.68], [4.71, 4.96, 6.78], [9.69, 1.71, 9.91], [1.91, 1.84, 4.54], [6.47, 9.88, 0.74], [5.81, 7.28, 8.69], [7.32, 1.07, 3.16], [4.63, 4.68, 10.15], [3.0, 1.83, 7.8], [9.64, 6.56, 7.84], [8.35, 9.83, 8.62], [0.02, 3.8, 6.98], [4.57, 1.46, 0.37], [1.98, 3.21, 0.26], [2.05, 6.96, 7.48]], "Nb": [[2.15, 6.57, 1.32], [9.52, 0.98, 6.18], [9.12, 8.9, 3.23], [7.96, 4.41, 9.64], [0.55, 9.39, 6.02], [10.39, 8.83, 0.15]], "O": [[7.75, 10.15, 2.3], [10.38, 9.93, 1.94], [4.41, 3.03, 7.12], [1.05, 10.0, 0.08], [6.91, 3.19, 3.34], [6.99, 8.55, 10.14], [1.85, 6.47, 3.14], [6.87, 10.91, 9.73], [8.69, 5.5, 0.29], [7.64, 5.28, 4.69], [9.43, 10.6, 10.19], [0.45, 7.34, 0.67], [0.72, 5.53, 7.95], [3.3, 0.83, 5.74], [2.66, 1.28, 0.86], [8.38, 7.2, 6.29], [6.65, 9.04, 7.68], [9.34, 4.57, 8.25], [5.64, 7.28, 4.09], [9.89, 10.02, 7.19], [7.74, 6.37, 9.05], [3.92, 5.91, 8.43], [2.48, 3.1, 9.26], [9.73, 2.76, 5.77], [8.83, 8.18, 1.23], [5.83, 6.66, 6.78], [6.81, 3.26, 6.06], [1.16, 4.37, 1.75], [9.22, 3.4, 10.82], [0.13, 7.72, 6.93], [5.71, 0.88, 4.4], [5.91, 0.79, 1.59], [6.55, 3.96, 0.09], [2.98, 5.66, 5.94], [9.23, 7.04, 3.7], [6.8, 5.84, 2.1], [4.58, 10.28, 10.81], [6.05, 4.34, 8.54], [1.98, 0.22, 3.33], [0.39, 2.16, 2.97], [4.13, 5.96, 2.35], [3.05, 10.88, 8.7], [5.39, 0.62, 7.03], [1.7, 2.73, 6.54], [5.51, 6.39, 10.52], [7.88, 9.13, 4.58], [2.7, 5.31, 10.87], [4.93, 9.53, 5.55], [2.25, 8.73, 6.3], [8.4, 1.93, 1.73], [5.89, 8.11, 1.62], [1.04, 4.12, 4.4], [8.01, 0.7, 7.39], [0.49, 0.45, 5.78], [4.94, 1.71, 9.3], [0.37, 1.9, 0.19], [10.05, 5.45, 5.91], [10.7, 9.08, 4.37], [8.79, 0.61, 4.53], [4.34, 8.59, 8.86], [5.09, 4.67, 4.74], [3.01, 8.13, 0.87], [9.64, 8.19, 9.33], [3.22, 3.03, 3.69], [7.89, 2.54, 9.05], [9.65, 4.32, 2.88], [10.54, 2.07, 8.17], [1.77, 7.95, 9.14], [4.04, 3.35, 0.65]], "Si": [[6.61, 4.05, 4.67], [8.9, 6.19, 5.06], [0.24, 3.81, 3.0], [4.79, 0.22, 5.51], [5.53, 6.78, 2.58]]}}, "density": {"method": "The volume that VASP's r²SCAN+rVV10 gave after the learned potential's quench.", "known_error": "It was 4% from the measured density (root mean square) in 45 oxide glasses and dense films.", "g_per_cm3": 7.31}, "thermal_conductivity": {"method": "Calculated by the harmonic theory of Allen and Feldman, in r²SCAN+rVV10 without spin, by our plane-wave PAW DFT code. That relaxed the cell's atoms again at its volume, to 0.003 eV/Å, and found its force constants by perturbation theory, at 500 eV and Γ. They were interpolated to 4×4×4 wavevectors, with the long-ranged forces of the Born charges. A mode's diffusivity sums its couplings to the others by the heat flux, and we gave that sum's delta function a Gaussian's standard deviation of 1.2 meV, which is four spacings of the lower half of the modes. The modes have Bose–Einstein statistics, and the structure is frozen at every temperature. Anharmonicity, the long free paths of sound waves, any electrons' heat and a film's interfaces are left out.", "known_error": "It usually reads low, and it failed its check on films. For about 55 bulk oxide glasses at room temperature, it gave a median 0.8 of the measured value, and 0.65 to 1.1 for eight in ten. About a quarter of those were measured as diffusivities, which we multiplied by our own heat capacities. For 19 oxide and nitride films the median was 0.8 too, but that range was 0.5 to 1.6, and it predicted the changes between one laboratory's films no better than assuming none. In–Zn and In–Ga–Zn oxides read 0.45 to 0.75, and no oxide of Hf or Zr could be checked. Other temperatures are nearly unchecked, and the cold values can be much lower still, as Si₃N₄'s was at 100 K.", "at_300_k_w_per_m_k": 0.753, "along_x_y_and_z_at_300_k_w_per_m_k": [0.698, 0.794, 0.767], "by_temperature_w_per_m_k": {"100 K": 0.369, "150 K": 0.507, "200 K": 0.614, "250 K": 0.694, "300 K": 0.753, "400 K": 0.83, "500 K": 0.875, "600 K": 0.902}}, "dielectric_response": {"method": "Perturbation theory in r²SCAN+rVV10 by our DFT code, on a shifted 2×2×2 mesh, with the ions' part from the harmonic modes at Γ. One soft mode can dominate that part in a cell.", "known_error": "These weren't themselves checked against measurements. In 356 oxide cells both constants were a median 2% above those of a method in VASP, whose static constant erred by about 25% against measured oxides. That one was 1.6 to 1.8 times too high for five of nine films with much La or Zr, and only 0.4 to 0.6 of the four highest measured constants, those of Nb₂O₅, SrTa₂O₆, LaLuO₃ and a bismuth borate.", "electronic_dielectric_constant": 4.1, "static_dielectric_constant": 16.0, "mean_born_charges_e": {"Hf": 4.97, "Nb": 5.71, "O": -2.35, "Si": 3.72}}, "run_times": ["r²SCAN+rVV10 relaxation, perturbation theory with a field and Allen–Feldman sums in our DFT code (102 atoms): 654 s on 16 vCPUs (AMD EPYC)."]}